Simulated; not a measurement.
{"formula": "SrCr(PO4)2", "space_group": "C2/m", "property": "phonon spectrum", "method": {"name": "harmonic phonons by finite displacements in r²SCAN+U", "program": "Our DFT code for the forces and phonopy 4.13 for the interpolation, with our own scripts for the force constants and sums", "known_error": "In our tests of r²SCAN, 11 of 136 crystals with a measured structure had an imaginary mode, and in 7 crystals whose lowest mode was at 20i to 73i cm⁻¹, VASP's lay within 9 cm⁻¹ of it."}, "notes": ["The force constants are from frozen waves at 6 distinct wavevectors, on a superlattice that is at least 9 Å across. The softest waves were calculated again with more k-points.", "The zone's boundary is listed only where a wave doubles the cell.", "The dispersion's lines are in the reciprocal axes of the conventional cell, and run from Γ up to the wave that doubles the primitive cell. A point with * is interpolated, which is least sure for the lowest branches, and can make a real mode imaginary. On a superlattice under 10 Å across, a low mode with * can be off by half or more, as one was in our test of HfVGe. Without the LO–TO splitting, its longitudinal modes may be too low at ζ = 0, and any interpolated point is less sure.", "A negative frequency is an imaginary one.", "Wavevectors q are in the reciprocal axes of the conventional cell.", "The remaining notes are on the crystal's structure and ground state.", "r²SCAN+U can choose the wrong magnetic order, or give one to a crystal that really has none."], "caution": "Some of these results are doubtful; see the notes after them.", "structure": {"cell": {"a": 7.847, "b": 5.166, "c": 7.358, "beta": 94.75}, "sites": [["Sr", "2a", 0, 0, 0], ["Cr", "2c", 0, 0, 0.5], ["P", "4i", 0.3713, 0, 0.7123], ["O", "4i", 0.2327, 0, 0.5494], ["O", "4i", 0.3074, 0, 0.9], ["O", "8j", 0.0192, 0.2544, 0.3086]], "relaxed_in": "r²SCAN+U (U = 1 eV on Cr)", "starting_structure": "a calculated one from the Open Quantum Materials Database"}, "values": {"has_imaginary_modes": true, "most_imaginary_frequency_cm-1": -51, "most_imaginary_at": "q = (1, 0, 1/2)", "highest_frequency_cm-1": 1174, "optical_frequencies_at_gamma_cm-1": [49, 100, 121, 155, 172, 181, 207, 230, 234, 236, 277, 333, 333, 370, 422, 442, 451, 482, 491, 519, 527, 554, 578, 643, 665, 908, 922, 939, 958, 991, 1002, 1103, 1172], "frequencies_at_zone_boundary_cm-1": {"q = (1, 0, 1/2)": [-51, 107, 112, 130, 144, 155, 155, 159, 183, 208, 264, 265, 286, 295, 308, 317, 322, 349, 372, 421, 488, 502, 548, 551, 554, 591, 628, 702, 900, 912, 963, 992, 996, 1034, 1116, 1141], "q = (0, 0, 1/2)": [-44, 67, 79, 80, 108, 111, 140, 164, 190, 196, 222, 225, 247, 290, 335, 336, 356, 426, 435, 453, 481, 516, 526, 526, 554, 578, 636, 687, 914, 921, 938, 959, 997, 1000, 1134, 1173], "q = (1/2, 1/2, 0)": [27, 77, 100, 133, 135, 156, 171, 195, 219, 250, 264, 267, 276, 289, 296, 325, 327, 393, 406, 452, 482, 490, 511, 554, 569, 600, 628, 675, 902, 935, 986, 986, 992, 1080, 1126, 1126], "q = (1, 0, 0)": [39, 75, 104, 125, 135, 142, 156, 168, 200, 205, 264, 264, 285, 295, 308, 325, 327, 349, 362, 432, 477, 501, 548, 548, 548, 593, 644, 693, 901, 909, 963, 994, 996, 1035, 1121, 1135], "q = (1/2, 1/2, 1/2)": [77, 77, 85, 131, 138, 158, 185, 199, 204, 234, 266, 269, 277, 287, 296, 325, 327, 391, 407, 451, 481, 492, 512, 552, 557, 608, 636, 671, 902, 935, 985, 988, 992, 1070, 1129, 1130]}, "dispersion_cm-1": {"(ζ, 0, 0)": {"ζ = 0": [0, 0, 0, 49, 100, 121, 155, 172, 181, 207, 230, 234, 236, 277, 333, 333, 370, 422, 442, 451, 482, 491, 519, 527, 554, 578, 643, 665, 908, 922, 939, 958, 991, 1002, 1103, 1172], "ζ = 1/2*": [33, 44, 82, 103, 114, 134, 151, 161, 188, 207, 244, 250, 258, 284, 315, 330, 372, 394, 408, 431, 483, 495, 525, 541, 551, 585, 647, 676, 913, 919, 946, 959, 1002, 1020, 1113, 1153], "ζ = 1": [39, 75, 104, 125, 135, 142, 156, 168, 200, 205, 264, 264, 285, 295, 308, 325, 327, 349, 362, 432, 477, 501, 548, 548, 548, 593, 644, 693, 901, 909, 963, 994, 996, 1035, 1121, 1135]}, "(0, ζ, 0)": {"ζ = 0": [0, 0, 0, 49, 100, 121, 155, 172, 181, 207, 230, 234, 236, 277, 333, 333, 370, 422, 442, 451, 482, 491, 519, 527, 554, 578, 643, 665, 908, 922, 939, 958, 991, 1002, 1103, 1172], "ζ = 1/2*": [26, 80, 114, 137, 146, 147, 196, 203, 207, 227, 240, 271, 273, 295, 307, 312, 356, 381, 418, 441, 469, 485, 515, 552, 579, 588, 643, 671, 912, 929, 977, 988, 998, 1076, 1114, 1141], "ζ = 2/3*": [-23, 71, 122, 139, 155, 163, 198, 202, 222, 226, 234, 248, 271, 290, 320, 321, 351, 358, 417, 419, 457, 493, 528, 544, 583, 590, 646, 681, 911, 939, 956, 989, 1003, 1072, 1123, 1129], "ζ = 1": [39, 75, 104, 125, 135, 142, 156, 168, 200, 205, 264, 264, 285, 295, 308, 325, 327, 349, 362, 432, 477, 501, 548, 548, 548, 593, 644, 693, 901, 909, 963, 994, 996, 1035, 1121, 1135]}, "(0, 0, ζ)": {"ζ = 0": [0, 0, 0, 49, 100, 121, 155, 172, 181, 207, 230, 234, 236, 277, 333, 333, 370, 422, 442, 451, 482, 491, 519, 527, 554, 578, 643, 665, 908, 922, 939, 958, 991, 1002, 1103, 1172], "ζ = 1/4*": [-13, 40, 49, 70, 94, 122, 156, 159, 191, 200, 223, 229, 243, 284, 333, 334, 363, 424, 438, 452, 481, 507, 521, 526, 554, 578, 639, 677, 911, 921, 938, 959, 994, 1001, 1117, 1174], "ζ = 1/2": [-44, 67, 79, 80, 108, 111, 140, 164, 190, 196, 222, 225, 247, 290, 335, 336, 356, 426, 435, 453, 481, 516, 526, 526, 554, 578, 636, 687, 914, 921, 938, 959, 997, 1000, 1134, 1173]}}, "density_of_states": {"bin_width_cm-1": 100, "percent_of_modes": [7, 16, 15, 11, 11, 11, 6, 0, 0, 13, 4, 6], "percent_imaginary": 0.5}, "mean_frequency_cm-1": null, "zero_point_energy_meV_per_atom": null, "vibrational_entropy_J_per_K_mol_atoms": null, "isochoric_heat_capacity_J_per_K_mol_atoms": null}, "ground_state": {"method": "r²SCAN+U", "program": "our DFT code", "energy_above_hull_meV_per_atom": 11, "magnetic_order": "ferromagnetic", "kind_of_order_is_decided_in_this_method": false}, "notes_on_the_results": {"notes": ["With so small a gap the electrons are smeared by 0.15 eV, as a metal's are, which can put some of them across it.", "The band gap in r²SCAN+U is too small for Born charges, so the LO–TO splitting is left out near Γ, and the top of each band of modes may be too low. So may the highest frequency, and any gap between the bands may be too wide or not be real.", "There are imaginary modes at 2 of the 6 wavevectors that were calculated. The lowest calculated mode is 51i cm⁻¹ at q = (1, 0, 1/2). It has 64% of its kinetic energy on Sr and 35% on O, and moves the atoms mostly along b. Sr moves furthest. So the crystal would distort at 0 K, unless zero-point motion prevents it. Heat can make such a structure stable, which harmonic phonons can't show.", "The sums over the modes don't count as values, since they need every mode to be real. With every imaginary mode, which is 0.5% of all, taken as a real one of the same size, the sums over the zone give a mean frequency of 479 cm⁻¹, a zero-point energy of 89.1 meV per atom, and at 298 K an entropy of 17.1 and a heat capacity of 16.4 J/(K·mol of atoms). The lowest gap in the spectrum runs from 608 to 628 cm⁻¹.", "The forces are those of its calculated ferromagnetic order at 0 K.", "The remaining notes are on the crystal's structure and ground state.", "The magnetic order is undecided, since the lowest states are too close to rank with confidence.", "The gap depends on the order: in r²SCAN+U and on the same k-points, another state, with opposed spins and no net moment, has a gap that is 0.37 eV wider.", "In our tests on oxides of tetravalent or pentavalent Cr, so narrow a gap in r²SCAN with a U was typically a quarter of HSE06's. So it may be several times too narrow, though the only one that we could set against measurement was too wide."]}, "run_times": {"this_property": ["Our DFT code, r²SCAN+U single point, 145 runs (spin-polarised): from 22 s (12 atoms, 480 k-points) to 9.8 min (24 atoms, 512 k-points) on 16 vCPUs, summing to 4.3 h.", "phonopy, phonon spectrum and thermal properties from given force constants (12 atoms): 2 s on 4 vCPUs (AMD EPYC).", "phonopy, phonon density of states from given force constants (12 atoms): 1 s on 4 vCPUs (AMD EPYC).", "phonopy, phonon dispersion from given force constants (12 atoms): 2 s on 4 vCPUs (AMD EPYC).", "Together these used 68 vCPU-hours."]}}